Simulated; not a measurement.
{"series": "Knocking atoms off bare TaC(100), along the normal", "what_changes": "the kicked atoms", "about": "These values are gathered from the members' own records, and the series may have further members that aren't given here. A pair of members is compared in the methods that have both. The methods disagree on it if two put it in opposite orders, each by more than any stated margin, and it's otherwise too close to tell if one is within that margin. Signs are counted likewise. A percentage is null where the mean size is within the margin. Agreement between methods doesn't show that they're right.", "quantities": [{"quantity": "the least kick that takes it off, in eV", "methods_and_checks": ["Molecular dynamics in r²SCAN in VASP, on few k-points, with each threshold found to within 3%. Where surfaces are compared, each has one site, chosen for its few bonds to the host, and beside a foreign atom if any is. It needn't be the easiest site. A group's atoms all get the same velocity, and the threshold for a recoil of just one of them could be quite different. A sample was searched again in other functionals. Three thresholds in r²SCAN were checked against electron-beam damage. A threshold's largest part is the energy to free an atom, which was checked by 24 elements' cohesive energies, without zero-point or spin–orbit terms. In r²SCAN those are a mean of 0.36 eV (6%) off, and the differences between elements 0.51 eV (25%), of which 94% have the right sign. The three thresholds meet the marks that were set beforehand, and those differences miss theirs, of 20%. Neither check has a surface of this sort, so it's unchecked."], "members": [{"member": "C from atom 56, with 5 bonds to Ta", "r²SCAN": 8.96}, {"member": "Ta from atom 48, with 5 bonds to C", "r²SCAN": 14.3}]}, {"quantity": "the frozen removal energy, in eV", "methods_and_checks": ["In VASP, on few k-points. The energy to take the kicked atoms far away with every atom frozen, theirs and the slab's, as single points on the r²SCAN structure. The slab and the free atoms are each neutral, and each the lowest that a few starting spins led to. The other methods start from r²SCAN's electronic states, and only rVV10 has long-range dispersion. Nothing relaxes, so it's more than a desorption energy. It can't be measured."], "members": [{"member": "C from atom 56, with 5 bonds to Ta", "r²SCAN": 8.83, "r²SCAN+rVV10": 8.96, "PBEsol": 9.48, "RPBE": 8.32}, {"member": "Ta from atom 48, with 5 bonds to C", "r²SCAN": 12.87, "r²SCAN+rVV10": 13.28, "PBEsol": 14.24, "RPBE": 12.04}], "agreement": {"margin": 0.1, "all methods": {"on_each_member's_sign": {"agree": 2, "disagree": 0}, "on_each_pair's_order": {"agree": 1, "disagree": 0}}, "r²SCAN+rVV10 against r²SCAN": {"on_each_member's_sign": {"agree": 2, "disagree": 0}, "on_each_pair's_order": {"agree": 1, "disagree": 0}, "mean_difference": 0.27, "mean_absolute_difference_as_percent_of_the_mean_size": 2.5, "mean_absolute_difference_in_changes_between_members_as_percent_of_their_mean_size": 6.9}, "PBEsol against r²SCAN": {"on_each_member's_sign": {"agree": 2, "disagree": 0}, "on_each_pair's_order": {"agree": 1, "disagree": 0}, "mean_difference": 1.01, "mean_absolute_difference_as_percent_of_the_mean_size": 9.3, "mean_absolute_difference_in_changes_between_members_as_percent_of_their_mean_size": 17.8}, "RPBE against r²SCAN": {"on_each_member's_sign": {"agree": 2, "disagree": 0}, "on_each_pair's_order": {"agree": 1, "disagree": 0}, "mean_difference": -0.67, "mean_absolute_difference_as_percent_of_the_mean_size": 6.2, "mean_absolute_difference_in_changes_between_members_as_percent_of_their_mean_size": 7.9}}}]}